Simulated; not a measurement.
{"formula": "BaRh2In2", "space_group": "C2/m", "property": "plasma frequency and Fermi velocity", "method": {"name": "r²SCAN", "program": "The DFT code and BoltzTraP2 26.3.1", "known_error": "In our tests on 28 metals, its plasma frequencies missed the measured ones by 13% in the median and were mostly too high, most of all in the magnets Fe and FeSn, at 1.7 and 2.6 times the measured."}, "notes": ["BoltzTraP2 interpolated the bands from 3644 irreducible k-points. The sums over the Fermi surface are at 300 K, without spin–orbit coupling. The plasma frequency is Drude's, unscreened. All electrons are taken to have one mean free path λ, which isn't calculated. Correlations that make electrons heavier are left out."], "caution": "The crystal's structure or ground state is in some doubt; see the notes after the results.", "values": {"plasma_frequency_eV": 2.73, "rms_fermi_velocity_1e5_m_per_s": 4.62, "resistivity_times_mean_free_path_1e-16_ohm_m2": 33.1, "lowest_plasma_frequency_eV": 2.34, "highest_plasma_frequency_eV": 3.13, "resistivity_times_mean_free_path_along_best_axis_1e-16_ohm_m2": 26.8, "resistivity_times_mean_free_path_along_worst_axis_1e-16_ohm_m2": 44.1}, "structure": {"cell": {"a": 11.286, "b": 4.448, "c": 5.026, "beta": 104.89}, "sites": [["Ba", "2a", 0, 0, 0], ["Rh", "4i", 0.2569, 0, 0.8607], ["In", "4i", 0.3488, 0, 0.4192]], "relaxed_in": "r²SCAN", "starting_structure": "a calculated one, made by putting other elements into a structure from the Materials Project or the Crystallography Open Database and relaxing it with the learned potential PET-OMat"}, "ground_state": {"method": "r²SCAN", "program": "dft", "energy_above_hull_meV_per_atom": 32, "magnetic_order": "none"}, "notes_on_the_results": {"notes": ["The plasma frequency is 3.13 eV at 4° from the normal to the ab plane, 2.68 along b and 2.34 at 4° from a, with a root mean square of 2.73. On their own k-mesh, these sums have 0.33 states per eV and atom at the Fermi level.", "The resistivity times λ is 26.8 × 10⁻¹⁶ Ω m² at 6° from the normal to the ab plane, 32.7 along b and 44.1 at 6° from a, with a harmonic mean of 33.1.", "The remaining notes are on the crystal's structure and ground state.", "Another structure of this formula, one from Alexandria in space group Fddd, lies 22 meV per atom below the crystal."]}, "run_times": {"this_property": ["r²SCAN single point with band energies (5 atoms, 405 k-points, bands at 184 k-points): 24 s on 4 vCPUs (AMD EPYC).", "r²SCAN single point with band energies, 7 runs (5 atoms, 405 k-points): from 11 s (bands at 468 k-points) to 23 s (bands at 1,822 k-points) on 16 vCPUs (AMD EPYC), summing to 1.8 min.", "BoltzTraP2, band interpolation and Boltzmann transport, 3 runs (5 atoms, 4 bands): from 5 s (468 irreducible k-points) to 10 s (1,278 irreducible k-points) on 4 vCPUs, summing to 21 s.", "BoltzTraP2, band interpolation and Boltzmann transport (5 atoms, 4 bands, 3,644 irreducible k-points): 34 s on 32 vCPUs (AMD EPYC).", "Together these used 50 vCPU-minutes."]}}